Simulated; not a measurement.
{"formula": "ZnFe2O4", "space_group": "Fd-3m", "property": "the elastic constants, and the bulk, shear and Young's moduli", "method": {"name": "small strains, starting from the crystal as relaxed in r²SCAN", "program": "our DFT code", "run_in": "r²SCAN", "as_run": ["Our DFT code strained the relaxed crystal, in r²SCAN."], "in_general": "The cell is strained slightly along each independent direction, its atoms are relaxed, and the elastic constants are read from the stresses, in the ground state's own method and magnetic order. The moduli are Hill's means for a dense polycrystal at 0 K. They say how a perfect crystal gives at first, and nothing of when it yields or breaks. Our DFT code, VASP or ABINIT gives the forces and stresses, and our own scripts fit the constants to them. Outside our DFT code they also relax the atoms, and they correct VASP's stress for its cutoff."}, "notes": ["Our DFT code strained the relaxed crystal, in r²SCAN."], "values": {"bulk_modulus_in_GPa": 183, "shear_modulus_in_GPa": 71, "Young's_modulus_in_GPa": 188}, "structure": {"origin_choice": 2, "cell": {"a": 8.423}, "sites": [["Zn", "8a", 0.125, 0.125, 0.125], ["Fe", "16d", 0.5, 0.5, 0.5], ["O", "32e", 0.2603, 0.2603, 0.2603]], "relaxed_in": "r²SCAN", "starting_structure": "a measured one from the Crystallography Open Database"}, "notes_on_the_results": {"notes": ["Elastic constants in GPa (atoms relaxed under strains of about 1%, averaged over magnetic domains): C₁₁ = 249, C₁₂ = 150, C₄₄ = 90.3.", "A polycrystal, by Hill's mean: bulk modulus 183 GPa, shear modulus 70.7 GPa, Young's modulus 188 GPa, Poisson's ratio 0.33."]}, "run_times": {"this_calculation": ["Our DFT code, r²SCAN relaxation in a fixed cell for the elastic constants, 5 runs (28 atoms, 64 k-points, spin-polarised): from 95 s (1 step) to 5.6 min (5 steps) on 16 vCPUs (Intel Xeon), summing to 17 min."]}}